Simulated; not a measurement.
{"material": "amorphous SiO₂/largely crystalline HfO₂ with an oxide layer of 75% Mo and 25% In", "family": "dipole layers between amorphous silica and largely crystalline hafnia", "design": {"dopant": "Mo", "codopant": "In", "share": 25}, "added_cations_1e14_per_cm2": {"In": 1.81, "Mo": 5.44}, "method": "Learned potentials made this structure. NEP89 quenched the two films, and PET-MAD relaxed them, and then, with every mass set to 25 u, melted the middle of the stack at 5000 K, held it at 3200 K for 4.5 ps, cooled it to 1400 K in 9 ps and then to 100 K, and relaxed it. r²SCAN at 500 eV (PAW, Γ point, dipole correction) then relaxed it for up to 12 steps, towards 0.12 eV/Å. Atoms tagged 0 stayed where the potentials put them, and those tagged 2 moved as one body. The undoped stacks' and crystalline oxides' values were calculated beforehand in the DFT code, with the same PAW files. A threshold shift is the vacuum step of a blank, which is the same stack with a layer of HfO₂, less this stack's.", "check_against_measurements": "This method missed its check: for six elements, differences between mean shifts were 0.32 V off, where 0.25 was allowed and predicting no change gives 0.44. That supports a large change's direction, and not its size. The other quantities are unchecked. No measured shift was compared for In. No measured shift was compared for Mo.", "limits": "There is no silicon channel, gate metal or fixed charge, and the layer was put at the interface by hand. The potentials have no explicit long-range electrostatics. PET-MAD's energies favour large dipoles more than r²SCAN's do, so it probably exaggerates differences between layers. The slab's free faces can set its gap. The melt's height is fixed by an assumed volume for each oxide, which the added thickness mostly repeats.", "note": "This is one small glass. Its step scatters from glass to glass by 0.6 to 1.2 V, depending on the layer, so only the mean of many is a prediction. A state's shares are as the DFT code divides it among the atoms, and another division would give other shares.", "zero_of_the_shifts": "The blank only adds HfO₂ to HfO₂, which should shift nothing, yet its vacuum step lies 0.26 ± 0.05 V from that of the stack with no layer, for an unknown cause. So the zero of these shifts is unsure by about that much, and those from the blank were mostly more negative than the measured ones.", "threshold_shift_of_all_cells_V": {"mean": -0.289, "standard_error": 0.073, "cells": 125, "mean_from_the_stack_with_no_layer": -0.028}, "r2SCAN": {"vacuum_step_hafnia_less_silica_eV": -2.277, "slab_gap_eV": 1.709, "highest_filled_state_shares": {"O": 0.96, "Si": 0.03, "Hf": 0.0, "Mo": 0.0, "In": 0.01}, "lowest_empty_state_shares": {"O": 0.35, "Si": 0.0, "Hf": 0.04, "Mo": 0.6, "In": 0.0}, "threshold_shift_V": 0.894, "largest_force_left_eV_per_angstrom": 0.109, "dopants": {"In": {"effective_coordination_number": 4.65, "oxygen_bond_angstrom": 2.125, "share_of_its_oxygens_on_Si": 0.33, "share_of_its_oxygens_on_Hf": 0.22}, "Mo": {"effective_coordination_number": 4.65, "oxygen_bond_angstrom": 1.836, "share_of_its_oxygens_on_Si": 0.22, "share_of_its_oxygens_on_Hf": 0.56}}, "Si_O_Si_bridges": 43, "oxygens_on_one_Si": 10, "O_O_bonds": 0}, "structure_from_the_learned_potentials": {"cell_angstrom": [10.5, 10.5, 30.0], "elements": "O O O O O O O O Si O Si O O O Si O Si O O Si O Si O O Si Si Si O O O Si O O O Si O Si O O O Si O O O O O O O O Si Si Si Si O Si O O O O Si O O Si O Si O Si O O O Si Si Hf O O Hf Hf O O O O Hf O O O O O Hf O Hf O O O O Hf O O Hf O Hf O Hf O O O O O O Hf O O O O Hf Hf Hf O Hf O O Hf O O O Hf O Hf O O O Hf Hf O O Hf O Hf O O O Hf O Hf O Mo O O O Mo O O O Mo Mo Mo O O O O O In O O O O In O O O O O Mo O", "tags": "00101010110110110010100000011110010101010110100010100010111100111010101121212222121221211112112121121212221122221211212211212212212211211112121111111111111111111111111111111", "positions_angstrom": [[5.346, 7.885, 5.382], [6.791, 5.822, 5.783], [8.553, 0.188, 10.086], [0.037, 2.566, 6.598], [5.926, 5.586, 12.047], [3.437, 4.273, 8.017], [8.472, 4.756, 11.949], [1.665, 0.792, 5.63], [4.182, 0.082, 12.85], [4.582, 1.452, 12.091], [1.586, 2.216, 6.392], [7.214, 5.048, 9.714], [10.036, 8.805, 10.587], [2.336, 8.826, 7.129], [7.182, 10.343, 9.287], [2.082, 3.357, 10.189], [7.77, 0.373, 6.231], [4.191, 5.452, 5.759], [5.245, 7.285, 14.302], [1.474, 7.513, 7.605], [6.366, 3.11, 11.193], [8.383, 5.905, 6.052], [7.542, 0.557, 7.827], [5.347, 9.317, 7.579], [9.937, 8.491, 5.842], [5.214, 8.133, 8.693], [2.143, 9.734, 5.768], [0.546, 4.164, 12.072], [4.482, 9.398, 11.798], [4.039, 7.944, 9.745], [1.279, 0.843, 12.939], [5.153, 6.782, 7.778], [8.458, 3.424, 7.918], [3.312, 4.458, 12.485], [2.932, 2.97, 8.832], [2.588, 10.42, 13.22], [5.375, 6.476, 6.181], [8.613, 10.089, 12.65], [8.534, 5.994, 7.678], [1.984, 8.501, 11.303], [9.028, 3.075, 6.42], [7.039, 2.1, 14.187], [9.837, 4.78, 9.718], [8.937, 9.77, 5.932], [0.088, 6.544, 11.47], [9.098, 7.178, 5.306], [3.725, 9.862, 5.327], [1.899, 6.135, 6.825], [6.061, 0.707, 10.045], [8.52, 4.809, 8.788], [3.565, 8.198, 11.274], [2.922, 4.879, 6.586], [5.168, 9.394, 5.95], [10.449, 7.977, 7.297], [9.48, 10.153, 11.289], [0.84, 8.941, 5.063], [6.642, 8.748, 9.405], [0.312, 0.559, 11.664], [0.368, 0.57, 14.311], [2.079, 3.636, 11.847], [6.382, 10.398, 5.517], [2.355, 1.893, 7.779], [0.73, 7.746, 10.611], [4.292, 2.399, 9.544], [6.238, 3.169, 15.034], [8.192, 1.866, 5.723], [5.322, 1.959, 10.713], [2.261, 3.598, 5.795], [1.369, 7.235, 9.195], [8.988, 4.465, 5.568], [9.96, 5.059, 11.325], [6.96, 4.625, 11.276], [3.898, 2.326, 24.511], [3.293, 6.155, 18.743], [2.61, 4.079, 24.881], [4.91, 9.034, 15.745], [1.233, 4.078, 23.412], [0.111, 9.329, 23.115], [7.891, 5.822, 22.921], [7.885, 9.323, 22.92], [0.984, 6.298, 15.388], [3.895, 9.326, 24.512], [4.674, 7.422, 17.243], [5.364, 5.827, 23.114], [5.049, 7.576, 24.933], [6.662, 4.079, 21.348], [2.637, 9.327, 22.929], [2.77, 6.576, 16.609], [1.48, 7.67, 21.273], [0.086, 3.858, 19.395], [4.14, 2.172, 18.552], [7.855, 7.575, 24.873], [6.253, 6.185, 19.228], [9.826, 8.503, 15.67], [1.232, 7.579, 23.413], [8.798, 4.351, 20.098], [2.604, 0.577, 24.883], [3.042, 9.374, 20.856], [1.829, 9.338, 19.31], [3.901, 5.826, 24.509], [9.844, 9.584, 20.3], [6.484, 4.078, 23.406], [9.688, 3.075, 15.114], [10.296, 7.579, 24.937], [5.051, 4.077, 24.934], [2.607, 7.579, 24.885], [8.402, 0.295, 16.145], [3.789, 4.133, 20.67], [9.144, 9.326, 24.504], [2.641, 5.83, 22.928], [0.113, 2.329, 23.115], [5.36, 9.329, 23.116], [2.837, 8.606, 15.9], [9.146, 2.328, 24.505], [5.547, 0.555, 19.013], [0.452, 0.556, 19.46], [5.047, 0.578, 24.936], [2.902, 2.399, 20.758], [7.854, 0.579, 24.869], [10.294, 0.578, 24.933], [0.3, 7.771, 19.548], [6.669, 7.67, 21.309], [7.857, 4.08, 24.882], [6.787, 2.063, 19.078], [6.477, 0.578, 23.404], [7.887, 2.336, 22.921], [7.97, 9.172, 20.826], [0.116, 5.83, 23.12], [10.298, 4.076, 24.935], [1.31, 3.909, 21.265], [1.23, 0.578, 23.411], [9.145, 5.826, 24.507], [6.958, 0.474, 21.167], [4.941, 10.284, 14.248], [6.48, 7.578, 23.403], [3.938, 7.291, 20.807], [2.54, 5.671, 20.79], [4.109, 0.661, 20.579], [1.62, 0.55, 21.254], [2.639, 2.324, 22.93], [7.622, 5.84, 20.829], [5.361, 2.329, 23.116], [7.78, 2.463, 20.694], [9.68, 1.931, 20.265], [4.586, 5.831, 13.459], [2.321, 1.3, 16.434], [9.508, 2.684, 17.805], [10.416, 10.227, 17.656], [3.466, 2.535, 16.939], [10.196, 4.971, 17.535], [3.442, 5.708, 14.932], [1.568, 2.334, 19.168], [4.82, 7.206, 19.107], [10.105, 6.812, 16.332], [9.025, 3.784, 16.514], [2.753, 4.124, 16.985], [7.197, 3.605, 16.351], [9.055, 7.247, 20.553], [7.506, 9.769, 18.758], [3.714, 6.936, 12.241], [1.178, 9.981, 15.978], [9.186, 7.764, 17.954], [4.881, 9.014, 19.453], [5.088, 10.414, 17.178], [7.025, 8.575, 16.315], [8.702, 0.944, 14.133], [8.776, 5.744, 15.784], [0.825, 5.752, 19.689], [1.948, 2.276, 12.742], [5.711, 4.473, 14.297], [4.858, 2.561, 15.779], [8.361, 9.342, 17.148], [1.077, 7.272, 17.614]]}, "structure_after_r2SCAN": {"cell_angstrom": [10.5, 10.5, 30.0], "elements": "O O O O O O O O Si O Si O O O Si O Si O O Si O Si O O Si Si Si O O O Si O O O Si O Si O O O Si O O O O O O O O Si Si Si Si O Si O O O O Si O O Si O Si O Si O O O Si Si Hf O O Hf Hf O O O O Hf O O O O O Hf O Hf O O O O Hf O O Hf O Hf O Hf O O O O O O Hf O O O O Hf Hf Hf O Hf O O Hf O O O Hf O Hf O O O Hf Hf O O Hf O Hf O O O Hf O Hf O Mo O O O Mo O O O Mo Mo Mo O O O O O In O O O O In O O O O O Mo O", "tags": "00101010110110110010100000011110010101010110100010100010111100111010101121212222121221211112112121121212221122221211212211212212212211211112121111111111111111111111111111111", "positions_angstrom": [[5.346, 7.885, 5.382], [6.791, 5.822, 5.783], [8.436, 0.214, 10.105], [0.037, 2.566, 6.598], [5.9, 5.478, 11.868], [3.437, 4.273, 8.017], [8.461, 4.655, 11.931], [1.665, 0.792, 5.63], [4.115, -0.048, 12.745], [4.515, 1.332, 12.016], [1.586, 2.216, 6.392], [7.199, 4.966, 9.687], [10.053, 8.826, 10.266], [2.336, 8.826, 7.129], [7.125, 10.311, 9.243], [1.964, 3.269, 10.117], [7.77, 0.373, 6.231], [4.191, 5.452, 5.759], [5.148, 7.002, 14.044], [1.474, 7.513, 7.605], [6.407, 2.963, 11.175], [8.383, 5.905, 6.052], [7.542, 0.557, 7.827], [5.347, 9.317, 7.579], [9.937, 8.491, 5.842], [5.214, 8.133, 8.693], [2.143, 9.734, 5.768], [0.597, 4.293, 12.051], [4.42, 9.21, 11.776], [3.98, 7.931, 9.675], [1.192, 0.749, 12.804], [5.153, 6.782, 7.778], [8.458, 3.424, 7.918], [3.358, 4.228, 12.265], [2.932, 2.97, 8.832], [2.514, 10.347, 13.085], [5.375, 6.476, 6.181], [8.674, 9.732, 12.512], [8.534, 5.994, 7.678], [1.907, 8.418, 11.29], [9.028, 3.075, 6.42], [6.835, 1.67, 13.977], [9.834, 4.786, 9.718], [8.937, 9.77, 5.932], [-0.111, 6.629, 11.446], [9.098, 7.178, 5.306], [3.725, 9.862, 5.327], [1.899, 6.135, 6.825], [5.932, 0.618, 9.949], [8.52, 4.809, 8.788], [3.479, 8.049, 11.207], [2.922, 4.879, 6.586], [5.168, 9.394, 5.95], [10.449, 7.977, 7.297], [9.45, 10.041, 11.137], [0.84, 8.941, 5.063], [6.641, 8.703, 9.403], [0.233, 0.51, 11.52], [0.292, 0.36, 14.131], [1.992, 3.535, 11.741], [6.382, 10.398, 5.517], [2.355, 1.893, 7.779], [0.665, 7.711, 10.525], [4.277, 2.458, 9.58], [6.111, 2.833, 14.761], [8.192, 1.866, 5.723], [5.293, 1.883, 10.68], [2.261, 3.598, 5.795], [1.365, 7.137, 9.177], [8.988, 4.465, 5.568], [9.922, 5.084, 11.314], [6.984, 4.479, 11.217], [3.898, 1.69, 23.975], [3.325, 5.642, 18.282], [2.608, 3.443, 24.345], [4.903, 8.656, 15.389], [1.232, 3.442, 22.875], [0.11, 8.692, 22.578], [7.89, 5.185, 22.384], [7.884, 8.687, 22.384], [1.047, 5.908, 14.916], [3.894, 8.69, 23.975], [4.698, 7.006, 16.884], [5.363, 5.191, 22.577], [5.048, 6.94, 24.396], [6.684, 3.458, 20.813], [2.636, 8.69, 22.392], [2.785, 6.203, 16.234], [1.469, 7.046, 20.757], [0.113, 3.284, 18.782], [4.159, 1.659, 18.282], [7.854, 6.939, 24.336], [6.277, 5.565, 18.681], [9.825, 8.074, 15.184], [1.231, 6.943, 22.877], [8.848, 3.749, 19.578], [2.603, -0.06, 24.346], [3.062, 8.764, 20.354], [1.866, 8.732, 18.807], [3.9, 5.19, 23.973], [9.853, 8.984, 19.818], [6.483, 3.442, 22.87], [9.468, 2.732, 14.471], [10.295, 6.943, 24.4], [5.05, 3.441, 24.397], [2.606, 6.943, 24.348], [8.353, -0.122, 15.812], [3.801, 3.546, 20.222], [9.143, 8.69, 23.968], [2.64, 5.194, 22.391], [0.112, 1.693, 22.579], [5.359, 8.692, 22.58], [2.838, 8.185, 15.522], [9.144, 1.691, 23.968], [5.592, 0.034, 18.69], [0.482, -0.053, 18.966], [5.046, -0.058, 24.399], [2.918, 1.806, 20.239], [7.853, -0.057, 24.332], [10.293, -0.059, 24.396], [0.286, 7.173, 19.046], [6.659, 7.029, 20.772], [7.856, 3.444, 24.345], [6.857, 1.518, 18.569], [6.476, -0.058, 22.867], [7.886, 1.699, 22.384], [7.982, 8.532, 20.292], [0.115, 5.193, 22.584], [10.297, 3.44, 24.398], [1.311, 3.282, 20.714], [1.229, -0.058, 22.875], [9.144, 5.189, 23.97], [6.952, -0.127, 20.636], [4.853, 10.128, 14.134], [6.478, 6.942, 22.866], [3.943, 6.684, 20.364], [2.543, 5.067, 20.265], [4.114, 0.057, 20.211], [1.617, -0.06, 20.743], [2.638, 1.688, 22.393], [7.614, 5.204, 20.264], [5.36, 1.692, 22.579], [7.85, 1.88, 20.171], [9.721, 1.363, 19.652], [4.538, 5.524, 13.191], [2.386, 0.748, 16.073], [9.574, 2.262, 17.152], [10.421, 9.679, 17.191], [3.348, 2.061, 16.711], [10.088, 4.582, 17.024], [3.531, 5.182, 14.738], [1.607, 1.716, 18.604], [4.874, 6.663, 18.695], [10.116, 6.37, 15.814], [8.958, 3.432, 15.962], [2.482, 3.563, 16.767], [7.133, 3.32, 16.023], [9.031, 6.641, 20.01], [7.518, 9.187, 18.307], [3.578, 6.696, 12.053], [1.174, 9.526, 15.509], [9.163, 7.233, 17.431], [4.944, 8.449, 19.088], [5.113, 9.903, 16.908], [7.015, 8.121, 15.828], [8.614, 0.694, 13.884], [8.812, 5.323, 15.15], [0.839, 5.154, 19.161], [1.798, 2.217, 12.668], [5.718, 4.129, 13.936], [4.742, 2.32, 15.581], [8.355, 8.847, 16.673], [1.05, 6.792, 17.151]]}, "run_times": ["melt and quench of 2 cells with the learned potential PET-MAD, 64 runs (173 atoms): 3,303 to 6,552 s each on 4 vCPUs (AMD EPYC).", "r²SCAN relaxation, 128 runs (173 atoms): 122 to 1,024 s each on 16 vCPUs (AMD EPYC, Intel Xeon).", "HSE06 single point, 3 runs (173 atoms): 577 to 1,211 s each on 16 vCPUs (AMD EPYC, Intel Xeon)."]}